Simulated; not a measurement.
{"formula": "Li5CrCl8", "space_group": "Cmmm", "property": "magnetocrystalline anisotropy and orbital moments", "method": {"name": "r²SCAN with spin–orbit coupling, in the projected form, by second variation", "program": "dft", "known_error": "On insulators with first-row d³ or high-spin d⁵ ions in our tests, it missed the measured anisotropy by up to 0.35 meV per magnetic atom. On eight of those in the DFT code, second variation missed by up to 0.13 meV, which was half of that crystal's measured value, and gave the wrong sign for one with a tiny anisotropy. r²SCAN has no unique form for spins that can tilt. On 60 random magnets with small cells, in the DFT code but with older PAW data and coarser k-meshes, the spin–orbit part in its multicollinear form, which we trust less, differed from the projected form's by a median of 21%, and had the other sign for 6. In the projected form, second variation came within 10% of self-consistent runs for 56 of the 58 of those that had both."}, "notes": ["These values belong to the calculated collinear order, which may well not be the real one, and another order would have others.", "The anisotropy is for 0 K, and includes the dipolar energy. We haven't tested the orbital moments against measurements.", "The remaining notes are on the crystal's structure and ground state.", "In our tests on five chlorides and bromides, the gap in r²SCAN with a U was up to 1.5 eV too narrow.", "r²SCAN+U can choose the wrong magnetic order, or give one to a crystal that really has none."], "caution": "Some of these results are doubtful; see the notes after them.", "structure": {"cell": {"a": 7.239, "b": 10.158, "c": 7.229}, "sites": [["Li", "2a", 0, 0, 0], ["Li", "8m", 0.25, 0.25, 0.233], ["Cr", "2d", 0, 0, 0.5], ["Cl", "4i", 0, 0.2482, 0], ["Cl", "4j", 0, 0.233, 0.5], ["Cl", "8o", 0.2303, 0, 0.2683]], "relaxed_in": "r²SCAN+U (U = 1 eV on Cr)", "starting_structure": "a calculated one from the Materials Project"}, "values": {"anisotropy_constant_MJ_per_m3": 0.002, "anisotropy_energy_meV_per_magnetic_atom": 0.0033, "easy_axis": "a", "hard_axis": "c", "direction_is_clear_of_the_known_error": false, "spin_magnetisation_T": 0.13, "orbital_moments_μB": {"spins along a": {"Cr": -0.016}, "spins along b": {"Cr": -0.015}}}, "ground_state": {"method": "r²SCAN+U", "program": "dft", "energy_above_hull_meV_per_atom": 0, "magnetic_order": "ferromagnetic", "kind_of_order_is_decided_in_this_method": false}, "notes_on_the_results": {"notes": ["Spin–orbit coupling is added to the collinear state by second variation. In r²SCAN the spin moments within atomic spheres are Cr 2.71 μB. This calculation leaves out the U, so its moments and gap differ from the ground state's. Without spin–orbit coupling, and on a rough k-mesh, the gap is about 2.9 eV.", "The easiest direction comes out as a. Spins along b cost 0.0033 meV per magnetic atom more, and along c, the hardest, 0.0072. The barrier between the first two is K = 0.0020 MJ/m³. K is less than semilocal functionals usually miss by in an insulator, so which direction is easier isn't settled.", "In meV per magnetic atom, the energy along b less that along a is made of +0.0044 from spin–orbit coupling in second variation and −0.0011 from the dipolar fields between the atoms (without a sample's shape). Half the change in each element's spin–orbit energy is Li +0.0000, Cr +0.0042, Cl +0.0004. That splits what two elements cause together equally between them, and would add up to the first part if second order were exact.", "Orbital moments are means over a site's atoms, projected on orthogonalised (Löwdin) atomic orbitals, in second variation, and positive where parallel to the atom's spin.", "The anisotropy field 2|K|/M would be 0.0386 T and the hardness 0.38, but no field, magnetic hardness or energy product is given as a value, since K's sign isn't settled.", "The dipolar part is summed over the spin density of the run without spin–orbit coupling. It leaves out each atom's field on itself, taking an atom to be all the points that lie nearest to it. With touching spheres as the atoms, it would be −0.0012 meV per magnetic atom, in place of −0.0011.", "In its projected form, r²SCAN sees the spin density only along the direction that is being tested, so a tilt of the spins away from that direction has no exchange field.", "The finest k-mesh has 384 points, with a smearing of 0.05 eV. The directions are compared by their free energies at that smearing. The PAW data and the cutoff, of 528 eV, are the defaults of the DFT code.", "The remaining notes are on the crystal's structure and ground state.", "The magnetic order is undecided, since the lowest states are too close to rank with confidence.", "The gap depends on the order: in r²SCAN+U and on the same k-points, another state, with opposed spins and no net moment, has a gap that is 0.07 eV wider."]}, "run_times": {"this_property": ["r²SCAN single point (14 atoms, 48 k-points, spin-polarised): 16 s on 4 vCPUs (Intel Xeon).", "NumPy and SciPy, dipolar sum over the spin density: 14 s on 4 vCPUs (Intel Xeon).", "r²SCAN single point with force-theorem magnetic anisotropy, continued from the converged state (14 atoms, 48 k-points, 384-point k-mesh for the non-self-consistent bands, spin-polarised): 1.8 min on 4 vCPUs (Intel Xeon).", "Together these used 9.2 vCPU-minutes."]}}